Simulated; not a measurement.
{"material": "amorphous SiO₂/largely crystalline HfO₂ with an oxide layer of 50% Ga and 50% Sc, at 3.6×10¹⁴ cations/cm²", "family": "thinner and thicker dipole layers between amorphous silica and largely crystalline hafnia", "design": {"dopant": "Sc", "codopant": "Ga", "share": 50, "cations": 4}, "added_cations_1e14_per_cm2": {"Ga": 1.81, "Sc": 1.81}, "method": "Learned potentials made this structure. NEP89 quenched the two films, and PET-MAD relaxed them, and then, with every mass set to 25 u, melted the middle of the stack at 5000 K, held it at 3200 K for 4.5 ps, cooled it to 1400 K in 9 ps and then to 100 K, and relaxed it. r²SCAN at 500 eV (PAW, Γ point, dipole correction) then relaxed it for up to 12 steps, towards 0.12 eV/Å. Atoms tagged 0 stayed where the potentials put them, and those tagged 2 moved as one body. The undoped stacks' and crystalline oxides' values were calculated beforehand in the DFT code, with the same PAW files. A threshold shift is the vacuum step of a blank, which is the same stack with a layer of HfO₂, less this stack's. The blank's layer has as many cations as this one. What HSE06 adds to the blank is taken from a blank with eight. No cell was tested for whether bonds still join the silica to the hafnia.", "check_against_measurements": "At this dose the method failed its check. With La, Al and Y, mean shifts from the blank were 0.165 V off, where predicting no shift gives 0.166, though the three came out in the measured order. From the stack with no layer, which wasn't the check's zero, they were 0.05 V off. The measured values were interpolated or scaled from other doses, and the other elements and quantities are unchecked at this one. No measured shift was compared for Ga. Measured with Sc alone, in other stacks: −0.05 V for a whole film of its oxide, with fixed charge taken out (Adachi et al., ECS Transactions 11(4), 157, 2007).", "limits": "There is no silicon channel, gate metal or fixed charge, and the layer was put at the interface by hand. The potentials have no explicit long-range electrostatics. PET-MAD's energies favour large dipoles more than r²SCAN's do, so it probably exaggerates differences between layers. The slab's free faces can set its gap. The melt's height is fixed by an assumed volume for each oxide, which the added thickness mostly repeats.", "note": "This is one small glass. Its step scatters from glass to glass by 0.6 to 1.2 V, depending on the layer, so only the mean of many is a prediction. A state's shares are as the DFT code divides it among the atoms, and another division would give other shares.", "zero_of_the_shifts": "The blank only adds HfO₂ to HfO₂, which should shift nothing, yet its vacuum step lies 0.21 ± 0.05 V from that of the stack with no layer, for an unknown cause. So the zero of these shifts is unsure by about that much, and those from the blank were mostly more negative than the measured ones. This layer's mean shift is negative from the blank and positive from the stack with no layer, so the calculation doesn't show which way it moves a threshold.", "threshold_shift_of_all_cells_V": {"mean": -0.055, "standard_error": 0.077, "cells": 127, "mean_from_the_stack_with_no_layer": 0.153}, "r2SCAN": {"vacuum_step_hafnia_less_silica_eV": -0.69, "slab_gap_eV": 3.99, "highest_filled_state_shares": {"Si": 0.0, "O": 0.95, "Hf": 0.04, "Sc": 0.01, "Ga": 0.0}, "lowest_empty_state_shares": {"Si": 0.39, "O": 0.58, "Hf": 0.03, "Sc": 0.0, "Ga": 0.0}, "threshold_shift_V": -1.474, "largest_force_left_eV_per_angstrom": 0.094, "dopants": {"Ga": {"effective_coordination_number": 4.17, "oxygen_bond_angstrom": 1.861, "share_of_its_oxygens_on_Si": 0.33, "share_of_its_oxygens_on_Hf": 0.89}, "Sc": {"effective_coordination_number": 4.88, "oxygen_bond_angstrom": 2.064, "share_of_its_oxygens_on_Si": 0.33, "share_of_its_oxygens_on_Hf": 0.78}}, "Si_O_Si_bridges": 41, "oxygens_on_one_Si": 13, "O_O_bonds": 0}, "structure_from_the_learned_potentials": {"cell_angstrom": [10.5, 10.5, 27.0], "elements": "Si Si O O Si O Si O O O O O Si O O O Si O O O O Si O O Si O O O O O Si O O O O O O Si O O Si O O O Si O O O O O O Si O Si O O O Si O Si Si O Si Si Si Si Si O Si O Si O O O O Hf O Hf O O Hf O O Hf Hf Hf O Hf Hf O Hf O O O O O O O O Hf Hf O O O Hf Hf O Hf O O O O O Hf O O Hf Hf O O O Hf O O O O O Hf O O O Hf Hf O O O O Hf Hf Hf O O O O Sc O Sc Ga O O O Ga O O", "tags": "1110110010101001010011110011100110001110111001110010000001111010000001102221222211111211211112222121222122122211211222111121112111222122112121211111111111", "positions_angstrom": [[10.481, 7.475, 11.156], [9.93, 4.546, 11.072], [9.779, 7.573, 9.691], [8.092, 8.083, 7.533], [0.193, 2.834, 8.851], [7.115, 8.683, 13.047], [3.524, 4.917, 7.558], [3.116, 3.634, 6.614], [2.509, 7.002, 16.11], [4.098, 6.416, 5.067], [3.827, 4.669, 11.958], [0.769, 2.7, 5.637], [0.081, 5.484, 14.711], [2.774, 8.664, 6.037], [2.64, 6.227, 7.2], [7.605, 1.595, 9.509], [5.498, 5.743, 5.699], [0.211, 4.24, 9.655], [1.29, 6.825, 5.111], [4.812, 10.078, 5.631], [1.5, 7.992, 11.257], [4.231, 5.318, 10.55], [9.305, 4.822, 14.003], [3.3, 0.541, 10.629], [6.309, 0.128, 5.825], [5.06, 5.32, 7.205], [3.517, 9.099, 12.489], [3.872, 6.936, 10.751], [3.464, 4.73, 9.185], [6.863, 2.955, 7.268], [2.055, 2.389, 6.594], [5.02, 1.775, 8.895], [0.241, 7.087, 14.707], [10.346, 6.828, 7.452], [1.585, 2.335, 8.152], [8.13, 5.674, 8.546], [10.216, 3.288, 12.019], [7.584, 0.746, 10.911], [6.244, 1.215, 11.66], [6.619, 6.899, 5.643], [10.317, 1.742, 11.541], [10.398, 1.666, 9.906], [7.353, 7.089, 10.816], [3.594, 10.123, 8.066], [2.75, 7.057, 5.806], [8.321, 4.629, 10.883], [5.82, 5.136, 10.108], [7.544, 9.66, 10.611], [6.418, 1.572, 5.066], [9.166, 7.465, 5.211], [8.872, 1.059, 11.824], [3.431, 10.082, 6.459], [10.021, 4.987, 5.7], [7.791, 7.989, 5.926], [2.642, 0.963, 6.096], [6.151, 4.342, 5.092], [6.517, 0.387, 7.41], [2.983, 7.686, 11.885], [0.037, 5.922, 11.634], [3.922, 0.674, 9.241], [5.773, 1.809, 13.106], [9.66, 3.036, 7.621], [7.346, 5.635, 10.069], [9.029, 7.041, 8.372], [10.364, 6.546, 5.841], [6.956, 3.012, 5.635], [6.589, 1.735, 8.295], [8.534, 3.008, 5.238], [9.867, 3.431, 6.046], [9.374, 2.57, 16.059], [7.838, 8.412, 11.647], [7.341, 9.453, 5.372], [5.89, 7.292, 21.928], [8.282, 9.04, 19.921], [3.082, 0.291, 21.876], [2.883, 0.508, 12.781], [5.561, 2.041, 20.117], [9.699, 0.288, 20.406], [5.889, 0.292, 21.929], [3.033, 9.042, 19.919], [0.379, 7.507, 16.716], [9.145, 0.389, 14.464], [1.852, 3.969, 17.66], [2.998, 2.149, 17.758], [8.029, 3.519, 14.78], [7.034, 9.04, 21.506], [1.574, 7.217, 18.315], [7.998, 2.041, 17.798], [4.448, 7.291, 20.402], [1.421, 4.615, 14.477], [3.091, 8.729, 17.852], [3.727, 0.027, 14.654], [9.69, 9.142, 16.399], [5.561, 5.54, 20.116], [3.032, 2.042, 19.919], [0.64, 0.288, 21.932], [3.032, 5.544, 19.919], [4.179, 2.029, 13.032], [8.33, 3.792, 21.88], [8.399, 5.262, 17.746], [1.785, 5.538, 21.507], [5.889, 3.792, 21.93], [0.31, 9.04, 20.119], [1.641, 9.283, 16.5], [7.035, 5.54, 21.507], [1.785, 2.039, 21.506], [6.88, 2.317, 16.105], [7.034, 2.04, 21.507], [0.64, 3.789, 21.934], [3.08, 3.791, 21.875], [7.035, 9.395, 15.975], [4.302, 7.155, 18.317], [8.282, 2.042, 19.922], [5.288, 0.223, 16.085], [1.417, 9.923, 14.079], [3.082, 7.292, 21.878], [9.698, 7.289, 20.407], [4.449, 3.792, 20.402], [4.144, 4.959, 15.829], [9.573, 3.694, 18.31], [7.016, 3.833, 18.232], [3.068, 5.645, 17.595], [0.31, 5.539, 20.12], [6.602, 3.152, 13.46], [10.226, 5.34, 16.42], [9.039, 7.266, 18.022], [0.309, 2.039, 20.122], [2.89, 8.638, 14.771], [7.358, 4.974, 15.999], [9.342, 0.416, 18.22], [0.642, 7.289, 21.931], [1.786, 9.038, 21.506], [9.698, 3.789, 20.407], [6.748, 0.405, 17.912], [8.331, 7.291, 21.881], [8.331, 0.29, 21.879], [3.822, 0.222, 18.151], [8.144, 9.362, 17.709], [4.449, 0.292, 20.404], [0.264, 0.174, 15.538], [5.56, 9.042, 20.116], [6.193, 0.639, 14.198], [8.282, 5.543, 19.922], [4.241, 3.852, 18.287], [3.278, 4.984, 13.926], [2.978, 6.936, 13.365], [5.56, 3.782, 16.708], [0.339, 3.372, 16.871], [4.361, 8.89, 16.264], [1.105, 1.178, 12.247], [1.306, 1.661, 16.638], [7.662, 9.885, 14.292], [9.434, 8.333, 12.028], [4.373, 2.08, 16.365]]}, "structure_after_r2SCAN": {"cell_angstrom": [10.5, 10.5, 27.0], "elements": "Si Si O O Si O Si O O O O O Si O O O Si O O O O Si O O Si O O O O O Si O O O O O O Si O O Si O O O Si O O O O O O Si O Si O O O Si O Si Si O Si Si Si Si Si O Si O Si O O O O Hf O Hf O O Hf O O Hf Hf Hf O Hf Hf O Hf O O O O O O O O Hf Hf O O O Hf Hf O Hf O O O O O Hf O O Hf Hf O O O Hf O O O O O Hf O O O Hf Hf O O O O Hf Hf Hf O O O O Sc O Sc Ga O O O Ga O O", "tags": "1110110010101001010011110011100110001110111001110010000001111010000001102221222211111211211112222121222122122211211222111121112111222122112121211111111111", "positions_angstrom": [[10.44, 7.388, 11.158], [9.894, 4.455, 11.05], [9.767, 7.553, 9.692], [8.092, 8.083, 7.533], [0.186, 2.788, 8.846], [6.982, 8.499, 12.899], [3.524, 4.917, 7.558], [3.116, 3.634, 6.614], [2.384, 6.683, 15.962], [4.098, 6.416, 5.067], [3.826, 4.47, 11.884], [0.769, 2.7, 5.637], [-0.045, 5.178, 14.556], [2.774, 8.664, 6.037], [2.64, 6.227, 7.2], [7.599, 1.561, 9.504], [5.498, 5.743, 5.699], [0.209, 4.188, 9.651], [1.29, 6.825, 5.111], [4.812, 10.078, 5.631], [1.475, 7.855, 11.178], [4.235, 5.163, 10.507], [9.155, 4.564, 13.858], [3.249, 0.435, 10.615], [6.309, 0.128, 5.825], [5.06, 5.32, 7.205], [3.478, 8.884, 12.436], [3.866, 6.772, 10.692], [3.444, 4.629, 9.15], [6.863, 2.955, 7.268], [2.055, 2.389, 6.594], [5.018, 1.748, 8.912], [0.132, 6.778, 14.56], [10.346, 6.828, 7.452], [1.585, 2.335, 8.152], [8.13, 5.674, 8.546], [10.223, 3.188, 11.965], [7.544, 0.643, 10.859], [6.139, 0.977, 11.565], [6.619, 6.899, 5.643], [10.264, 1.643, 11.502], [10.381, 1.587, 9.869], [7.331, 6.991, 10.74], [3.594, 10.123, 8.066], [2.75, 7.057, 5.806], [8.291, 4.51, 10.826], [5.816, 5.01, 10.054], [7.601, 9.566, 10.519], [6.418, 1.572, 5.066], [9.166, 7.465, 5.211], [8.792, 1.024, 11.8], [3.431, 10.082, 6.459], [10.021, 4.987, 5.7], [7.791, 7.989, 5.926], [2.642, 0.963, 6.096], [6.151, 4.342, 5.092], [6.517, 0.387, 7.41], [2.941, 7.493, 11.803], [-0.041, 5.838, 11.634], [3.928, 0.64, 9.263], [5.635, 1.546, 13.016], [9.66, 3.036, 7.621], [7.331, 5.538, 10.023], [9.029, 7.041, 8.372], [10.364, 6.546, 5.841], [6.956, 3.012, 5.635], [6.589, 1.735, 8.295], [8.534, 3.008, 5.238], [9.867, 3.431, 6.046], [9.275, 2.259, 15.874], [7.81, 8.308, 11.558], [7.341, 9.453, 5.372], [5.737, 6.926, 21.757], [8.129, 8.675, 19.75], [2.929, -0.075, 21.705], [2.763, 0.274, 12.739], [5.408, 1.676, 19.946], [9.546, -0.078, 20.236], [5.736, -0.074, 21.758], [2.88, 8.676, 19.748], [0.234, 7.168, 16.568], [8.99, 0.098, 14.373], [1.726, 3.631, 17.469], [2.869, 1.813, 17.597], [7.919, 3.216, 14.634], [6.88, 8.675, 21.335], [1.441, 6.856, 18.152], [7.874, 1.695, 17.629], [4.295, 6.926, 20.231], [1.292, 4.302, 14.322], [2.954, 8.367, 17.686], [3.527, -0.223, 14.611], [9.53, 8.782, 16.229], [5.408, 5.175, 19.945], [2.879, 1.676, 19.748], [0.487, -0.078, 21.761], [2.879, 5.179, 19.749], [4.048, 1.791, 12.976], [8.177, 3.426, 21.71], [8.252, 4.923, 17.596], [1.632, 5.172, 21.336], [5.736, 3.426, 21.759], [0.157, 8.674, 19.948], [1.48, 8.947, 16.376], [6.882, 5.175, 21.336], [1.632, 1.673, 21.336], [6.779, 1.997, 15.947], [6.881, 1.674, 21.336], [0.487, 3.423, 21.764], [2.928, 3.425, 21.704], [6.873, 9.046, 15.836], [4.169, 6.8, 18.148], [8.129, 1.676, 19.751], [5.133, -0.11, 15.995], [1.258, 9.606, 13.944], [2.929, 6.926, 21.707], [9.544, 6.923, 20.236], [4.296, 3.426, 20.232], [4.018, 4.642, 15.682], [9.439, 3.344, 18.135], [6.883, 3.477, 18.083], [2.931, 5.299, 17.44], [0.157, 5.173, 19.949], [6.468, 2.886, 13.345], [10.1, 5.012, 16.259], [8.918, 6.916, 17.888], [0.156, 1.674, 19.951], [2.745, 8.349, 14.65], [7.231, 4.648, 15.862], [9.212, 0.062, 18.032], [0.488, 6.923, 21.76], [1.633, 8.672, 21.335], [9.545, 3.423, 20.237], [6.613, 0.068, 17.762], [8.178, 6.926, 21.71], [8.178, -0.076, 21.708], [3.699, -0.13, 17.963], [8.007, 9.006, 17.548], [4.296, -0.073, 20.233], [0.118, -0.159, 15.416], [5.407, 8.676, 19.945], [6.015, 0.354, 14.09], [8.129, 5.177, 19.751], [4.097, 3.512, 18.126], [3.158, 4.729, 13.815], [2.848, 6.687, 13.238], [5.441, 3.453, 16.553], [0.212, 3.045, 16.702], [4.23, 8.537, 16.104], [1.0, 1.02, 12.249], [1.18, 1.318, 16.503], [7.498, 9.627, 14.198], [9.386, 8.24, 12.025], [4.264, 1.767, 16.234]]}, "run_times": ["melt and quench of 2 cells with the learned potential PET-MAD, 64 runs (154 atoms): 1,962 to 5,348 s each on 4 vCPUs (AMD EPYC, Intel Xeon).", "r²SCAN relaxation, 128 runs (154 atoms): 89 to 797 s each on 16 vCPUs (AMD EPYC, Intel Xeon).", "HSE06 single point, 4 runs (154 atoms): 390 to 873 s each on 16 vCPUs (AMD EPYC, Intel Xeon)."]}